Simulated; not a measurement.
{"formula": "CaAgInF6", "space_group": "P4_2nm", "property": "Raman spectrum", "method": {"name": "harmonic modes at Γ, from force constants, Born charges and Raman tensors by perturbation theory in r²SCAN, with Placzek's formula for a powder's areas at 532 nm and 300 K, off resonance", "program": "The DFT code, with our own scripts for the modes, their symmetries and their areas", "known_error": "In our tests on 40 insulators, half of 110 measured Raman lines were met within 1.4%, and nine in ten within 7%; the line of largest area was the one that is measured strongest in 8 of 10 crystals (whose spectra we took from memory), and no efficiency was set against a measured one."}, "notes": ["Strongest means of largest area. Widths aren't calculated, and a narrow line may stand taller.", "Only a few kinds of bond are examined in naming a mode's motion, so it may also stretch others.", "Polar modes are given at their transverse frequencies, with only the Raman area that is scattered within about 15 cm⁻¹ of those. Their longitudinal and oblique waves scatter at other frequencies, and are left out of the lines, the total and the shares.", "Stability away from Γ wasn't calculated.", "The remaining notes are on the crystal's structure and ground state.", "r²SCAN puts Cu's and Ag's filled d levels too high, so such a compound's gap is typically 1 to 2 eV too narrow, and can close."], "caution": "Some of these results are doubtful; see the notes after them.", "values": {"lines_allowed_by_symmetry": 34, "strongest_line_cm-1": 508, "strongest_line_percent_of_area": 33, "strongest_line_efficiency_1e-9_per_cm_per_sr": 21, "total_efficiency_1e-9_per_cm_per_sr": 63, "lines": [{"frequency_cm-1": 15, "symmetry": "B1", "area_percent_of_strongest": null, "kinetic_energy_and_motion": "F 100%; turns InF₆ groups"}, {"frequency_cm-1": 38, "symmetry": "E", "area_percent_of_strongest": null, "kinetic_energy_and_motion": "Ag 77%"}, {"frequency_cm-1": 51, "symmetry": "E", "area_percent_of_strongest": "<1", "kinetic_energy_and_motion": "In 42%, F 37%, Ca 17%; shifts InF₆ groups"}, {"frequency_cm-1": 73, "symmetry": "B2", "area_percent_of_strongest": "<1", "kinetic_energy_and_motion": "Ag 71%"}, {"frequency_cm-1": 93, "symmetry": "E", "area_percent_of_strongest": 1, "kinetic_energy_and_motion": "Ag 57%, F 32%"}, {"frequency_cm-1": 111, "symmetry": "E", "area_percent_of_strongest": 3, "kinetic_energy_and_motion": "F 82%; turns InF₆ groups"}, {"frequency_cm-1": 121, "symmetry": "A1", "area_percent_of_strongest": "<1", "kinetic_energy_and_motion": "Ag 70%, In 15%"}, {"frequency_cm-1": 129, "symmetry": "B1", "area_percent_of_strongest": 2, "kinetic_energy_and_motion": "F 100%; bends InF₆ groups"}, {"frequency_cm-1": 132, "symmetry": "B2", "area_percent_of_strongest": "<1", "kinetic_energy_and_motion": "In 58%, F 24%, Ag 18%; shifts InF₆ groups"}, {"frequency_cm-1": 139, "symmetry": "E", "area_percent_of_strongest": "<1", "kinetic_energy_and_motion": "F 84%; bends InF₆ groups"}, {"frequency_cm-1": 155, "symmetry": "E", "area_percent_of_strongest": 1, "kinetic_energy_and_motion": "F 55%, In 18%; bends InF₆ groups"}, {"frequency_cm-1": 177, "symmetry": "E", "area_percent_of_strongest": 22, "kinetic_energy_and_motion": "F 70%"}, {"frequency_cm-1": 190, "symmetry": "B2", "area_percent_of_strongest": "<1", "kinetic_energy_and_motion": "F 47%, Ca 45%"}, {"frequency_cm-1": 197, "symmetry": "E", "area_percent_of_strongest": 5, "kinetic_energy_and_motion": "F 56%, In 27%; bends InF₆ groups"}, {"frequency_cm-1": 205, "symmetry": "B1", "area_percent_of_strongest": 4, "kinetic_energy_and_motion": "F 100%; bends InF₆ groups"}, {"frequency_cm-1": 226, "symmetry": "A1", "area_percent_of_strongest": 7, "kinetic_energy_and_motion": "F 55%, Ca 23%, In 22%; bends InF₆ groups"}, {"frequency_cm-1": 238, "symmetry": "E", "area_percent_of_strongest": 48, "kinetic_energy_and_motion": "F 75%, Ca 16%"}, {"frequency_cm-1": 254, "symmetry": "A1", "area_percent_of_strongest": 6, "kinetic_energy_and_motion": "F 83%; bends InF₆ groups"}, {"frequency_cm-1": 258, "symmetry": "B2", "area_percent_of_strongest": 1, "kinetic_energy_and_motion": "F 86%; bends InF₆ groups"}, {"frequency_cm-1": 269, "symmetry": "E", "area_percent_of_strongest": 5, "kinetic_energy_and_motion": "Ca 50%, F 43%"}, {"frequency_cm-1": 277, "symmetry": "A1", "area_percent_of_strongest": 10, "kinetic_energy_and_motion": "F 52%, Ca 40%"}, {"frequency_cm-1": 282, "symmetry": "E", "area_percent_of_strongest": 6, "kinetic_energy_and_motion": "F 62%, Ca 33%"}, {"frequency_cm-1": 310, "symmetry": "B2", "area_percent_of_strongest": 10, "kinetic_energy_and_motion": "F 88%; bends InF₆ groups"}, {"frequency_cm-1": 329, "symmetry": "A1", "area_percent_of_strongest": 9, "kinetic_energy_and_motion": "F 84%; bends InF₆ groups"}, {"frequency_cm-1": 363, "symmetry": "E", "area_percent_of_strongest": 2, "kinetic_energy_and_motion": "F 91%; stretches In–F antisymmetrically"}, {"frequency_cm-1": 379, "symmetry": "A1", "area_percent_of_strongest": 19, "kinetic_energy_and_motion": "F 99%; stretches In–F antisymmetrically"}, {"frequency_cm-1": 381, "symmetry": "B2", "area_percent_of_strongest": 6, "kinetic_energy_and_motion": "F 83%, Ca 17%"}, {"frequency_cm-1": 388, "symmetry": "B2", "area_percent_of_strongest": "<1", "kinetic_energy_and_motion": "F 86%"}, {"frequency_cm-1": 431, "symmetry": "E", "area_percent_of_strongest": 1, "kinetic_energy_and_motion": "F 85%; stretches In–F antisymmetrically"}, {"frequency_cm-1": 445, "symmetry": "E", "area_percent_of_strongest": 6, "kinetic_energy_and_motion": "F 85%; stretches In–F antisymmetrically"}, {"frequency_cm-1": 448, "symmetry": "A1", "area_percent_of_strongest": 25, "kinetic_energy_and_motion": "F 88%; stretches In–F antisymmetrically"}, {"frequency_cm-1": 478, "symmetry": "B2", "area_percent_of_strongest": 2, "kinetic_energy_and_motion": "F 85%, In 15%; stretches In–F antisymmetrically"}, {"frequency_cm-1": 508, "symmetry": "A1", "area_percent_of_strongest": 100, "kinetic_energy_and_motion": "F 99%; stretches In–F symmetrically"}, {"frequency_cm-1": 527, "symmetry": "B2", "area_percent_of_strongest": 1, "kinetic_energy_and_motion": "F 90%; stretches In–F"}], "optical_modes_by_where_symmetry_allows_them": {"Raman": "3B1 + 9B2", "Raman and infrared": "8A1 + 14E", "neither Raman nor infrared": "3A2"}, "mean_electronic_permittivity": 2.29}, "structure": {"cell": {"a": 5.205, "c": 10.516}, "sites": [["Ag", "2a", 0, 0, 0], ["Ca", "2a", 0, 0, 0.3303], ["In", "2a", 0, 0, 0.6659], ["F", "4c", 0.1777, 0.1777, 0.51], ["F", "4c", 0.1974, 0.1974, 0.8078], ["F", "4c", 0.2182, 0.2182, 0.179]], "relaxed_in": "r²SCAN", "starting_structure": "a calculated one from the Alexandria database"}, "ground_state": {"method": "r²SCAN", "program": "dft", "energy_above_hull_meV_per_atom": 37, "magnetic_order": "none"}, "notes_on_the_results": {"notes": ["Its lines under 50 cm⁻¹ aren't counted among the strongest, in the shares or in the efficiencies. They lie close to the laser's own line, and their areas go nearly as the inverse square of an unsure frequency. As calculated, and in percent of the strongest line above 50 cm⁻¹, those areas are 4 at 15 and under 1 at 38 cm⁻¹.", "In the vibration at 508 cm⁻¹, with the largest move of an atom taken as 0.1 Å, the first-order changes of length include +0.05 to +0.10 Å for In–F (2.08 to 2.10 Å long) and −0.09 to −0.01 Å for Ca–F (2.24 to 2.30 Å long, and changing most at 2.24).", "For the three strongest lines above 50 cm⁻¹, the sites with at least 15% of the kinetic energy are: F2 (48%) and F3 (38%) in the A1 line at 508 cm⁻¹; F3 (46%), F1 (27%) and Ca (16%) in the E line at 238 cm⁻¹; F1 (57%) and F2 (27%) in the A1 line at 448 cm⁻¹. An element's sites are numbered in the structure's order.", "With a least direct gap of only 2.67 eV in r²SCAN, the Raman strengths are rough, and in our test a gap of 1.2 eV gave ZnO the wrong strongest line. They grow fast as a gap narrows, so any error in the gap shows in them, and a laser of 2.33 eV that is near the real gap, or above it, gives other strengths, by resonance.", "The lowest frequency is too near zero to tell whether the crystal would distort, since for such a vibration a real one under 20 cm⁻¹ can't be told from an imaginary one."]}, "run_times": {"this_property": ["r²SCAN DFPT Γ-point phonons, permittivity and Born charges with their ground state (18 atoms, 75 k-points, further k-points of its own for the field's response): 1.8 min on 16 vCPUs (AMD EPYC).", "r²SCAN DFPT Raman tensors and χ⁽²⁾ with their ground state (18 atoms, 75 k-points, further k-points of its own for the field's response): 82 s on 16 vCPUs (AMD EPYC).", "Together these used 50 vCPU-minutes."]}}